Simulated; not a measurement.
{"formula": "KAgReCl6", "space_group": "P-31c", "property": "band gap", "method": {"name": "HSE06, without phonons or spin–orbit coupling", "program": "dft", "known_error": "In our one test on a magnet of a 4d or 5d metal HSE06's gap was about 2 eV wider than the measured one, and in 44 magnetic insulators of 3d metals it missed by 0.7 eV on average."}, "notes": ["Whether the gap is direct is judged in the zone of the magnetic cell, which is twice as large as the crystal's primitive cell and folds its bands.", "Excitations within a partly filled d shell can absorb light far below this gap.", "Spin–orbit coupling, which is left out, may change this gap.", "The remaining notes are on the crystal's structure and ground state.", "The magnetic orders were compared without spin–orbit coupling, which is strong on Re, and can change which is lowest.", "r²SCAN+rVV10 can choose the wrong magnetic order, or give one to a crystal that really has none."], "caution": "The crystal's structure or ground state is in some doubt; see the notes after the results.", "values": {"band_gap_eV": 2.87, "gap_type": "indirect", "least_direct_gap_eV": 2.92, "band_gap_with_spin_orbit_eV": null}, "structure": {"cell": {"a": 6.776, "c": 12.465}, "sites": [["K", "2b", 0, 0, 0], ["Ag", "2c", "1/3", "2/3", 0.25], ["Re", "2d", "2/3", "1/3", 0.25], ["Cl", "12i", 0.0418, 0.3905, 0.64]], "relaxed_in": "r²SCAN+rVV10", "starting_structure": "a calculated one from the Alexandria database"}, "ground_state": {"method": "r²SCAN+rVV10", "program": "dft", "energy_above_hull_meV_per_atom": 48, "band_gap_eV": 1.76, "band_gap_with_spin_orbit_eV": 1.59, "magnetic_order": "antiferromagnetic"}, "notes_on_the_results": {"notes": ["HSE06 with spin–orbit coupling isn't set up here for magnets. The change that the coupling makes in r²SCAN+rVV10 would leave a gap of 2.70 eV, but what it does to this partly filled shell there needn't hold in HSE06.", "The remaining notes are on the crystal's structure and ground state.", "The ground state's band edges weren't searched for again with spin–orbit coupling, so its gap with that may be too wide."]}, "run_times": {"this_property": ["HSE06 single point with band energies (36 atoms, 6 k-points, bands at 6 k-points, spin-polarised): 3.5 min on 32 vCPUs (Intel Xeon)."]}}